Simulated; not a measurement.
{"formula": "Mn2Ga3", "space_group": "P4/m", "property": "relaxed structure and formation energy", "method": {"name": "r²SCAN", "program": "dft", "known_error": "On magnetic metals in our tests, it missed measured formation enthalpies by 0.08 eV per atom and volumes by 2% on average. Its competing phases and elements may have used one too. Put on one zero, their energies agreed within 0.13 meV per atom in nine of ten, but about one magnetic run in fifty ended in another state."}, "notes": ["A learned potential took the relaxation's first steps, and DFT finished it. No distortion of lower symmetry was looked for, except any that an order of spins or orbitals brings, so the crystal may be unstable against one.", "The hull is built from a list of measured and predicted phases of these elements, in the same method. Most of those were relaxed by a learned potential and then loosely by DFT, which in a few left the potential's cell as it was.", "In our tests the cohesive energies of 22 transition metals missed by 0.4 eV per atom on average, and a compound carries its elements' errors in proportion.", "The states at the Fermi level are averaged over about 0.1 eV.", "A label such as Ga1 counts that element's sites, in the structure's order.", "The formation energy is relative to antiferromagnetic δ-Mn (lower in r²SCAN than its usual form) and α-Ga.", "r²SCAN can give a metal moments that are too large, or that the real one lacks, and can choose the wrong order.", "r²SCAN's large moments on Mn made several metals' volumes over 5% too large in our tests."], "structure": {"cell": {"a": 6.202, "c": 3.749}, "sites": [["Mn", "4j", 0.1972, 0.3813, 0], ["Ga", "1a", 0, 0, 0], ["Ga", "1d", 0.5, 0.5, 0.5], ["Ga", "4k", 0.1053, 0.6857, 0.5]], "relaxed_in": "r²SCAN", "before_relaxation": {"source": "a calculated one from the Alexandria database", "space_group": "P4/m", "cell": {"a": 6.104, "c": 3.76}, "sites": [["Mn", "4j", 0.1969, 0.3806, 0], ["Ga", "1a", 0, 0, 0], ["Ga", "1d", 0.5, 0.5, 0.5], ["Ga", "4k", 0.1072, 0.6833, 0.5]]}}, "values": {"formation_energy_eV_per_atom": -0.176, "energy_above_hull_meV_per_atom": 28, "cohesive_energy_eV_per_atom": 3.17, "band_gap_eV": 0.0, "states_at_fermi_level_per_eV_per_atom": 0.3, "unenhanced_sommerfeld_coefficient_mJ_per_K2_per_mol_of_atoms": 0.72, "density_g_per_cm3": 7.35, "volume_Å3_per_atom": 14.42, "magnetic_order": "antiferromagnetic", "kind_of_order_is_decided_in_this_method": true, "net_moment_μB_per_formula_unit": 0.0, "dimensions_of_bonding": 3, "is_polar": false, "nearest_neighbours_Å": {"Mn–Ga": 2.64, "Ga–Ga": 2.65}, "neighbours": {"Mn": "9 Ga at 2.64 to 2.75 Å and 3 Mn (2 at 2.85 and 1 at 2.86 Å) [cuboctahedron]", "Ga1": "4 Mn at 2.66 Å and 8 Ga at 2.78 Å [cuboctahedron]", "Ga2": "4 Ga at 2.71 Å and 8 Mn at 2.75 Å [cuboctahedron]", "Ga3": "6 Mn (2 at 2.64, 2 at 2.68 and 2 at 2.72 Å) and 6 Ga at 2.65 to 2.91 Å [cuboctahedron]"}, "lowest_mixture_of_other_formulas": [{"formula": "MnGa", "space_group": "P4/mmm", "share_of_atoms": 0.667, "formation_energy_eV_per_atom": -0.236, "structure_is_from": "the Materials Project"}, {"formula": "MnGa4", "space_group": "Im-3m", "share_of_atoms": 0.333, "formation_energy_eV_per_atom": -0.14, "structure_is_from": "the Materials Project"}], "energy_above_that_mixture_meV_per_atom": 28}, "notes_on_the_results": {"notes": ["Another structure of this formula, one built by analogy with a form of Ni₂Ga₃, in space group P-3m1, lies 25 meV per atom above the crystal."]}, "run_times": {"relaxation_and_ground_state": ["The learned potential PET-OMat, first guess at the structure, which DFT may not use (10 atoms): 6 s on 4 vCPUs (AMD EPYC).", "r²SCAN single point, 3 runs (10 atoms, spin-polarised): from 7 s (72 k-points) to 37 s (576 k-points) on 4 vCPUs, summing to 61 s.", "r²SCAN single point, 13 runs (spin-polarised): from 7 s (10 atoms, 216 k-points, light settings) to 16 s (20 atoms, 320 k-points) on 16 vCPUs, summing to 2.3 min.", "r²SCAN relaxation (10 atoms, 252 k-points, spin-polarised, 6 steps): 39 s on 4 vCPUs (Intel Xeon Platinum 8488C).", "r²SCAN relaxation, 3 runs (20 atoms, spin-polarised): from 19 s (144 k-points, 6 steps) to 37 s (144 k-points, 9 steps) on 16 vCPUs (AMD EPYC), summing to 79 s.", "r²SCAN single point with band energies (20 atoms, 320 k-points, bands at 128 k-points, spin-polarised): 42 s on 16 vCPUs (AMD EPYC).", "Together these used 76 vCPU-minutes."]}}